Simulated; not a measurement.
{"formula": "Rb2NaNpF6", "space_group": "C2/m", "property": "relaxed structure and formation energy", "method": {"name": "r²SCAN+U (U = 1 eV on Np)", "program": "dft", "known_error": "On 18 oxides and halides of Np and Pu in our tests, each left out of the fit of its elements' energies, it missed measured formation enthalpies by 0.04 eV per atom on average, but, partly against estimated enthalpies, it put some halides 0.05 to 0.27 too low."}, "notes": ["A learned potential took the relaxation's first steps, and DFT finished it. No distortion of lower symmetry was looked for, except any that an order of spins or orbitals brings, so the crystal may be unstable against one.", "The values with spin–orbit coupling rest on a further run, with no atom moved and the spins started along c. All the others leave it out.", "The hull is built from a list of measured and predicted phases of these elements, in the same method. Most of those were relaxed by a learned potential and then loosely by DFT, which in a few left the potential's cell as it was.", "The energies of the metals with a U, and of O₂, F₂ and Cl₂, each have a shift that is fitted to measured formation enthalpies.", "In our tests on halides, partly against estimated enthalpies, the method favoured trivalent Np too much, by up to 0.25 eV per atom, which bears on the energy above the hull.", "A label such as F1 counts that element's sites, in the structure's order.", "The formation energy is relative to bcc Rb, bcc Na, Np's fitted energy and F₂'s fitted energy.", "Our list of phases has no other structure of this formula, so none was compared.", "The moments on neptunium are the spins alone, without the orbital moment, which opposes the spin and is usually as large or larger. The real moments on neptunium, and their order, may be quite different, or they may vanish.", "Neptunium has no stable isotope, so this crystal is radioactive.", "The formation energy isn't corrected for spin–orbit coupling.", "In our tests on NpO₂ and PuO₂, the gap in r²SCAN+U was 0.9 to 1.4 eV too narrow (against the measured gaps in McCleskey et al., J. Appl. Phys. 113, 013515, 2013).", "With spin–orbit coupling a gap in r²SCAN+U is usually too narrow, so it needn't be nearer the real one than the gap without.", "r²SCAN+U can choose the wrong magnetic order, or give one to a crystal that really has none."], "caution": "Some of these results are doubtful; see the notes after them.", "values": {"formation_energy_eV_per_atom": -3.392, "energy_above_hull_meV_per_atom": 59, "band_gap_eV": 1.93, "gap_is_direct": true, "least_direct_gap_eV": 1.93, "density_g_per_cm3": 4.89, "volume_Å3_per_atom": 18.5, "magnetic_order": "ferromagnetic", "kind_of_order_is_decided_in_this_method": false, "net_moment_μB_per_formula_unit": 4.0, "band_gap_with_spin_orbit_eV": 1.63, "dimensions_of_bonding": 3, "is_polar": false, "nearest_neighbours_Å": {"Na–F": 2.28, "Np–F": 2.3, "Rb–F": 2.86}, "neighbours": {"Rb": "12 F at 2.86 to 3.64 Å [distorted RbF₁₂ cuboctahedron]", "Na": "6 F (4 at 2.28 and 2 at 2.32 Å) [NaF₆ octahedron]", "Np": "6 F (4 at 2.30 and 2 at 2.31 Å) [NpF₆ octahedron, angles 86 to 94°]", "F1": "1 Np at 2.31 Å, 1 Na at 2.32 Å and 3 Rb (1 at 2.86 and 2 at 3.21 Å)", "F2": "1 Na at 2.28 Å, 1 Np at 2.30 Å and 4 Rb (2 at 2.87 to 2.91 and 2 at 3.43 to 3.64 Å)"}, "shortest_distances_of_other_pairs_Å": {"Rb–Na": 3.85, "Rb–Np": 3.9}, "lowest_mixture_of_other_formulas": [{"formula": "RbNpF4", "space_group": "Pnma", "share_of_atoms": 0.6, "formation_energy_eV_per_atom": -3.804, "structure_is_from": "Alexandria"}, {"formula": "NaF", "space_group": "Fm-3m", "share_of_atoms": 0.2, "formation_energy_eV_per_atom": -2.962, "structure_is_from": "the Materials Project"}, {"formula": "RbF", "space_group": "Fm-3m", "share_of_atoms": 0.2, "formation_energy_eV_per_atom": -2.881, "structure_is_from": "the Materials Project"}], "energy_above_that_mixture_meV_per_atom": 59}, "structure": {"cell": {"a": 10.953, "b": 6.312, "c": 6.472, "beta": 124.24}, "sites": [["Rb", "4i", 0.2573, 0, 0.7711], ["Na", "2a", 0, 0, 0], ["Np", "2d", 0, 0.5, 0.5], ["F", "4i", 0.249, 0, 0.322], ["F", "8j", 0.0431, 0.2518, 0.7951]], "relaxed_in": "r²SCAN+U (U = 1 eV on Np)", "before_relaxation": {"source": "a calculated one, made by putting other elements into a structure from the Materials Project or the Crystallography Open Database and relaxing it with the learned potential PET-OMat", "space_group": "I4/m", "cell": {"a": 6.459, "c": 9.255}, "sites": [["Rb", "4d", 0, 0.5, 0.25], ["Na", "2a", 0, 0, 0], ["Np", "2b", 0, 0, 0.5], ["F", "4e", 0, 0, 0.2528], ["F", "8h", 0.2043, 0.3044, 0]]}}, "notes_on_the_results": {"notes": ["The lowest orders that were compared lie within 1 meV per magnetic atom of each other, so in this method the crystal would order only below about 10 K, if at all, unless other pairs of spins couple more strongly.", "The crystal's relaxation began in space group I4/m with 10 atoms in the primitive cell, and didn't keep that symmetry.", "Through its 6 F, Na shares corners with 6 Np. Through its 6 F, Np shares corners with 6 Na. That count leaves out Rb.", "The magnetic order is undecided, since the lowest states are too close to rank with confidence.", "The gap depends on the order: in r²SCAN+U and on the same k-points, another state, with opposed spins and no net moment, has a gap that is 0.07 eV wider.", "Occupations of the f shells' natural orbitals, out of 1 for each spin, with U = 1 eV on Np: Np, majority 1.00 × 4, 0.04 × 2, 0.02 and minority 0.04 × 2, 0.03, 0.02 × 2, 0.01, 0.00. These 5f orbitals are found without spin–orbit coupling, which would mix them, so the real states are combinations of them.", "The electrons with a U may settle in several states, and this is the lowest that a search found in this cell. The orbitals with a U have less symmetry than the starting structure, and the atoms were free to follow. An order of f orbitals can distort a crystal far more here than it really does.", "The band gap is direct, at Γ. Both edges of the gap belong to the majority spin."]}, "run_times": {"relaxation_and_ground_state": ["The learned potential PET-OMat, first guess at the structure, which DFT may not use (10 atoms): 9 s on 4 vCPUs (Intel Xeon).", "r²SCAN+U single point, 8 runs (10 atoms, spin-polarised): from 19 s (3×3×3 k-mesh, light settings) to 2.2 min (48 k-points) on 4 vCPUs (Intel Xeon), summing to 7.2 min.", "r²SCAN+U single point, 6 runs (20 atoms, spin-polarised): from 17 s (24 k-points, light settings) to 75 s (108 k-points) on 16 vCPUs, summing to 4.1 min.", "r²SCAN+U search for the lowest filling of the orbitals, 3 runs (10 atoms, spin-polarised, light settings): from 30 s (3×3×3 k-mesh) to 3.0 min (16 k-points) on 4 vCPUs (Intel Xeon), summing to 5.6 min.", "r²SCAN+U relaxation, 4 runs (10 atoms, spin-polarised): from 1.8 min (6×6×6 k-mesh, 2 steps) to 8.0 min (48 k-points, 30 steps) on 16 vCPUs (Intel Xeon), summing to 18 min.", "r²SCAN+U single point with band energies, 2 runs (10 atoms, 6×6×6 k-mesh, spin-polarised): 44 s (bands at 46 k-points) and 47 s (bands at 230 k-points) on 16 vCPUs.", "r²SCAN+U single point with band energies (10 atoms, 48 k-points, bands at 18 k-points, spin-polarised): 36 s on 4 vCPUs (Intel Xeon).", "r²SCAN+U+SOC single point with band energies, 2 runs (10 atoms, 48 k-points): 2.1 min (bands at 18 k-points) and 3.7 min (with a search for the band edges over many further k-points) on 16 vCPUs (Intel Xeon).", "Together these used 8.8 vCPU-hours."]}}